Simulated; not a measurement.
{"formula": "C14H13N3O3", "space_group": "Cc", "property": "electric field gradients and quadrupole couplings", "method": {"name": "r²SCAN+rVV10", "program": "dft", "known_error": "In our tests on 74 crystals, 83 quadrupole couplings of various elements lay typically 10% from the measured ones, and within 25% four times in five, though small ones can be far off."}, "notes": ["The gradients are for atoms at rest. Vzz is the tensor's principal value of largest size. A coupling is the size of eQVzz/h, for the isotope's tabulated quadrupole moment Q (Stone, IAEA, INDC(NDS)-0833, 2021). A site's number counts its element's sites in the structure's order.", "Our tests had no ²H, and no ¹⁴N in a molecule. Where water or a CH₃, NH₃ or NH₄ group turns, a measured coupling is an average, and can be far smaller."], "caution": "The crystal's structure or ground state is in some doubt; see the notes after the results.", "values": {"sites": {"C1": {"Vzz_1e21_V_per_m2": 2.92, "asymmetry": 0.08}, "C2": {"Vzz_1e21_V_per_m2": 3.23, "asymmetry": 0.13}, "C3": {"Vzz_1e21_V_per_m2": 2.52, "asymmetry": 0.27}, "C4": {"Vzz_1e21_V_per_m2": 1.86, "asymmetry": 0.44}, "C5": {"Vzz_1e21_V_per_m2": 3.01, "asymmetry": 0.61}, "C6": {"Vzz_1e21_V_per_m2": 3.31, "asymmetry": 0.69}, "C7": {"Vzz_1e21_V_per_m2": 3.14, "asymmetry": 0.33}, "C8": {"Vzz_1e21_V_per_m2": 4.65, "asymmetry": 0.05}, "C9": {"Vzz_1e21_V_per_m2": 2.87, "asymmetry": 0.53}, "C10": {"Vzz_1e21_V_per_m2": -3.17, "asymmetry": 0.08}, "C11": {"Vzz_1e21_V_per_m2": -2.93, "asymmetry": 0.52}, "C12": {"Vzz_1e21_V_per_m2": 1.9, "asymmetry": 0.35}, "C13": {"Vzz_1e21_V_per_m2": 3.07, "asymmetry": 0.43}, "C14": {"Vzz_1e21_V_per_m2": 1.88, "asymmetry": 0.15}, "H1": {"Vzz_1e21_V_per_m2": 2.94, "asymmetry": 0.08, "isotope": "2H", "quadrupole_coupling_size_MHz": 0.203, "highest_NQR_line_MHz": 0.156}, "H2": {"Vzz_1e21_V_per_m2": 2.89, "asymmetry": 0.08, "isotope": "2H", "quadrupole_coupling_size_MHz": 0.2, "highest_NQR_line_MHz": 0.154}, "H3": {"Vzz_1e21_V_per_m2": 2.82, "asymmetry": 0.06, "isotope": "2H", "quadrupole_coupling_size_MHz": 0.195, "highest_NQR_line_MHz": 0.149}, "H4": {"Vzz_1e21_V_per_m2": 2.67, "asymmetry": 0.08, "isotope": "2H", "quadrupole_coupling_size_MHz": 0.185, "highest_NQR_line_MHz": 0.142}, "H5": {"Vzz_1e21_V_per_m2": 2.62, "asymmetry": 0.1, "isotope": "2H", "quadrupole_coupling_size_MHz": 0.181, "highest_NQR_line_MHz": 0.141}, "H6": {"Vzz_1e21_V_per_m2": 2.26, "asymmetry": 0.14, "isotope": "2H", "quadrupole_coupling_size_MHz": 0.157, "highest_NQR_line_MHz": 0.123}, "H7": {"Vzz_1e21_V_per_m2": 2.82, "asymmetry": 0.09, "isotope": "2H", "quadrupole_coupling_size_MHz": 0.195, "highest_NQR_line_MHz": 0.15}, "H8": {"Vzz_1e21_V_per_m2": 3.01, "asymmetry": 0.21, "isotope": "2H", "quadrupole_coupling_size_MHz": 0.208, "highest_NQR_line_MHz": 0.167}, "H9": {"Vzz_1e21_V_per_m2": 2.69, "asymmetry": 0.08, "isotope": "2H", "quadrupole_coupling_size_MHz": 0.186, "highest_NQR_line_MHz": 0.143}, "H10": {"Vzz_1e21_V_per_m2": 2.7, "asymmetry": 0.07, "isotope": "2H", "quadrupole_coupling_size_MHz": 0.187, "highest_NQR_line_MHz": 0.143}, "H11": {"Vzz_1e21_V_per_m2": 2.96, "asymmetry": 0.07, "isotope": "2H", "quadrupole_coupling_size_MHz": 0.205, "highest_NQR_line_MHz": 0.157}, "H12": {"Vzz_1e21_V_per_m2": 2.77, "asymmetry": 0.07, "isotope": "2H", "quadrupole_coupling_size_MHz": 0.191, "highest_NQR_line_MHz": 0.147}, "H13": {"Vzz_1e21_V_per_m2": 2.9, "asymmetry": 0.04, "isotope": "2H", "quadrupole_coupling_size_MHz": 0.201, "highest_NQR_line_MHz": 0.153}, "O1": {"Vzz_1e21_V_per_m2": 14.3, "asymmetry": 0.37, "isotope": "17O", "quadrupole_coupling_size_MHz": 8.84, "highest_NQR_line_MHz": 2.59}, "O2": {"Vzz_1e21_V_per_m2": 17.3, "asymmetry": 0.72, "isotope": "17O", "quadrupole_coupling_size_MHz": 10.7, "highest_NQR_line_MHz": 2.97}, "O3": {"Vzz_1e21_V_per_m2": -15.0, "asymmetry": 0.33, "isotope": "17O", "quadrupole_coupling_size_MHz": 9.26, "highest_NQR_line_MHz": 2.72}, "N1": {"Vzz_1e21_V_per_m2": -8.88, "asymmetry": 0.31, "Vzz_axis": "at 59° to its shortest bond (to C)", "isotope": "14N", "quadrupole_coupling_size_MHz": 4.39, "highest_NQR_line_MHz": 3.63}, "N2": {"Vzz_1e21_V_per_m2": -9.99, "asymmetry": 0.64, "Vzz_axis": "at 39° to its shortest bond (to C)", "isotope": "14N", "quadrupole_coupling_size_MHz": 4.94, "highest_NQR_line_MHz": 4.49}, "N3": {"Vzz_1e21_V_per_m2": -7.73, "asymmetry": 0.66, "Vzz_axis": "at 90° to the line to its nearest atom, an H", "isotope": "14N", "quadrupole_coupling_size_MHz": 3.82, "highest_NQR_line_MHz": 3.5}}}, "structure": {"cell": {"a": 14.575, "b": 12.156, "c": 7.421, "beta": 115.05}, "sites": [["C", "4a", 0, 0.0246, 0], ["C", "4a", 0.0087, 0.1991, 0.8597], ["C", "4a", 0.0292, 0.2663, 0.3904], ["C", "4a", 0.0564, 0.3773, 0.4016], ["C", "4a", 0.0964, 0.0451, 0.1467], ["C", "4a", 0.1041, 0.2132, 0.013], ["C", "4a", 0.1539, 0.4088, 0.553], ["C", "4a", 0.3375, 0.0968, 0.0132], ["C", "4a", 0.3521, 0.408, 0.1842], ["C", "4a", 0.3743, 0.1975, 0.5999], ["C", "4a", 0.3984, 0.0839, 0.6171], ["C", "4a", 0.4397, 0.2701, 0.7403], ["C", "4a", 0.454, 0.396, 0.3538], ["C", "4a", 0.4895, 0.0477, 0.7638], ["H", "4a", 0.0099, 0.4615, 0.7776], ["H", "4a", 0.0806, 0.2086, 0.497], ["H", "4a", 0.1344, -0.0142, 0.2641], ["H", "4a", 0.1477, 0.2875, 0.0241], ["H", "4a", 0.1927, 0.3492, 0.6714], ["H", "4a", 0.2457, 0.1821, 0.3547], ["H", "4a", 0.2716, 0.1346, 0.8959], ["H", "4a", 0.3081, 0.4672, 0.8257], ["H", "4a", 0.3396, 0.1184, 0.1579], ["H", "4a", 0.4053, 0.1259, 0.0009], ["H", "4a", 0.4179, 0.3557, 0.7255], ["H", "4a", 0.4634, 0.4474, 1.0014], ["H", "4a", 0.4759, 0.2393, 0.2451], ["O", "4a", 0.2901, 0.2378, 0.4557], ["O", "4a", 0.3257, 0.0191, 0.4828], ["O", "4a", 0.3298, 0.3526, 0.0312], ["N", "4a", 0.1473, 0.1375, 0.1549], ["N", "4a", 0.1962, 0.4991, 0.0469], ["N", "4a", 0.2894, 0.4843, 0.2022]], "relaxed_in": "r²SCAN+rVV10", "starting_structure": "a measured one from the Crystallography Open Database"}, "ground_state": {"method": "r²SCAN+rVV10", "program": "dft", "energy_above_hull_meV_per_atom": 256, "magnetic_order": "none"}, "notes_on_the_results": {"notes": ["By Löwdin's projections, N1's p orbital along the axis of Vzz holds 1.56 electrons, and the two across it 1.16 each on average; N2's p orbital along the axis of Vzz holds 1.56 electrons, and the two across it 1.11 each on average; N3's p orbital along the axis of Vzz holds 1.55 electrons, and the two across it 1.19 each on average. These counts move charge from anions to cations, so they compare only between sites with like neighbours, and to about 0.03 electron. In our tests such counts followed large changes of a gradient, but not always those of about 10%.", "The remaining notes are on the crystal's structure and ground state.", "Its volume ends 7% smaller than in the measured structure from which it began. The calculation leaves out thermal and zero-point expansion.", "In our tests on crystals of molecules, so narrow a gap in r²SCAN+rVV10 was typically 25 to 40% narrower than HSE06's, which may itself be too narrow."]}, "run_times": {"this_property": ["r²SCAN+rVV10 single point with electric field gradients (66 atoms, 75 k-points): 47 s on 16 vCPUs (AMD EPYC).", "r²SCAN+rVV10 single point (66 atoms, 75 k-points): 72 s on 16 vCPUs (Intel Xeon).", "Together these used 32 vCPU-minutes."]}}